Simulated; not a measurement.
{"material": "amorphous SiO₂/largely crystalline HfO₂ with an oxide layer of 50% La and 50% Mg", "family": "dipole layers between amorphous silica and largely crystalline hafnia", "design": {"dopant": "La", "codopant": "Mg", "share": 50}, "added_cations_1e14_per_cm2": {"La": 3.63, "Mg": 3.63}, "method": "Learned potentials made this structure. NEP89 quenched the two films, and PET-MAD relaxed them, and then, with every mass set to 25 u, melted the middle of the stack at 5000 K, held it at 3200 K for 4.5 ps, cooled it to 1400 K in 9 ps and then to 100 K, and relaxed it. r²SCAN at 500 eV (PAW, Γ point, dipole correction) then relaxed it for up to 12 steps, towards 0.12 eV/Å. Atoms tagged 0 stayed where the potentials put them, and those tagged 2 moved as one body. The undoped stacks' and crystalline oxides' values were calculated beforehand in the DFT code, with the same PAW files. A threshold shift is the vacuum step of a blank, which is the same stack with a layer of HfO₂, less this stack's.", "check_against_measurements": "This method missed its check: for six elements, differences between mean shifts were 0.32 V off, where 0.25 was allowed and predicting no change gives 0.44. That supports a large change's direction, and not its size. The other quantities are unchecked.", "limits": "There is no silicon channel, gate metal or fixed charge, and the layer was put at the interface by hand. The potentials have no explicit long-range electrostatics. PET-MAD's energies favour large dipoles more than r²SCAN's do, so it probably exaggerates differences between layers. The slab's free faces can set its gap. The melt's height is fixed by an assumed volume for each oxide, which the added thickness mostly repeats.", "note": "This is one small glass. Its step scatters from glass to glass by 0.6 to 1.2 V, depending on the layer, so only the mean of many is a prediction. A state's shares are as the DFT code divides it among the atoms, and another division would give other shares.", "zero_of_the_shifts": "The blank only adds HfO₂ to HfO₂, which should shift nothing, yet its vacuum step lies 0.26 ± 0.05 V from that of the stack with no layer, for an unknown cause. So the zero of these shifts is unsure by about that much, and those from the blank were mostly more negative than the measured ones.", "threshold_shift_of_all_cells_V": {"mean": -0.512, "standard_error": 0.077, "cells": 128, "mean_from_the_stack_with_no_layer": -0.247}, "r2SCAN": {"vacuum_step_hafnia_less_silica_eV": -1.905, "slab_gap_eV": 3.663, "highest_filled_state_shares": {"O": 0.94, "Si": 0.05, "Hf": 0.0, "La": 0.0, "Mg": 0.01}, "lowest_empty_state_shares": {"O": 0.48, "Si": 0.01, "Hf": 0.47, "La": 0.02, "Mg": 0.01}, "threshold_shift_V": 0.878, "largest_force_left_eV_per_angstrom": 0.079, "dopants": {"La": {"effective_coordination_number": 5.49, "oxygen_bond_angstrom": 2.413, "share_of_its_oxygens_on_Si": 0.5, "share_of_its_oxygens_on_Hf": 0.64}, "Mg": {"effective_coordination_number": 4.03, "oxygen_bond_angstrom": 2.023, "share_of_its_oxygens_on_Si": 0.5, "share_of_its_oxygens_on_Hf": 0.62}}, "Si_O_Si_bridges": 39, "oxygens_on_one_Si": 18, "O_O_bonds": 0}, "structure_from_the_learned_potentials": {"cell_angstrom": [10.5, 10.5, 29.0], "elements": "O Si O Si O O O O O O Si O Si O O O O Si O Si O O O Si O O Si O O O O Si Si Si O O Si O Si O O O O O O O Si Si Si O Si O Si Si O Si O O O O Si O Si Si O O O O O O Si O O Hf O O O O O O O Hf O O Hf O O Hf Hf Hf Hf O O O O O Hf O O O O O Hf O Hf Hf Hf O Hf O Hf Hf O O O Hf O Hf Hf O O O O Hf O O O O O O Hf O O Hf O O Hf O O Hf Hf O O O La O La O O Mg La Mg Mg Mg La O O O O O O O", "tags": "100011000101101101011011100110011111000111001110001001111000010000000100112112122211122211122211212112212121122112112112212212222112221121122211111111111111111111", "positions_angstrom": [[1.478, 3.63, 9.92], [8.499, 0.38, 6.578], [6.005, 5.307, 8.17], [9.253, 5.872, 7.113], [8.446, 2.053, 11.773], [6.854, 3.565, 10.143], [2.183, 1.842, 8.359], [8.112, 10.235, 8.021], [0.698, 2.908, 6.438], [5.887, 9.21, 9.624], [9.8, 2.844, 7.286], [0.167, 3.93, 12.453], [1.022, 2.081, 9.448], [5.594, 0.103, 7.552], [2.663, 3.13, 12.133], [1.392, 3.044, 14.63], [1.512, 9.627, 8.027], [4.514, 9.275, 10.51], [10.091, 1.973, 8.622], [9.471, 6.94, 9.976], [4.223, 4.065, 9.978], [7.318, 10.379, 5.566], [6.853, 1.032, 9.841], [2.748, 4.221, 10.738], [3.193, 8.389, 9.901], [7.854, 5.862, 6.281], [1.434, 7.113, 6.264], [2.0, 8.359, 12.354], [6.607, 7.162, 14.534], [1.994, 0.681, 5.998], [9.397, 4.352, 7.652], [1.392, 7.026, 11.598], [1.203, 2.857, 13.03], [9.717, 5.194, 12.194], [0.178, 6.516, 12.626], [4.864, 8.767, 12.042], [5.011, 2.874, 6.363], [5.503, 6.865, 6.063], [4.252, 7.87, 6.071], [8.506, 7.823, 10.891], [2.394, 5.742, 11.266], [0.997, 1.006, 10.562], [9.069, 6.907, 8.376], [4.816, 9.271, 5.355], [0.545, 7.472, 10.262], [3.893, 7.102, 14.393], [7.03, 2.14, 10.976], [2.5, 8.381, 8.419], [2.096, 2.129, 6.754], [8.59, 2.023, 6.556], [5.212, 6.205, 14.408], [5.71, 4.23, 5.782], [5.738, 3.947, 9.047], [0.074, 7.289, 16.537], [5.452, 5.457, 15.877], [9.246, 1.277, 13.032], [9.472, 5.402, 10.596], [1.685, 7.072, 7.883], [0.053, 6.23, 6.145], [9.991, 10.393, 6.272], [1.025, 9.971, 6.497], [5.885, 2.111, 12.136], [6.66, 10.376, 8.734], [6.28, 5.552, 6.569], [3.852, 8.416, 7.538], [5.303, 1.534, 5.481], [3.381, 3.003, 6.329], [5.571, 2.79, 7.908], [1.128, 8.597, 5.669], [0.403, 1.423, 12.92], [5.718, 0.02, 5.929], [2.946, 6.941, 5.578], [4.946, 2.467, 18.844], [3.658, 8.919, 13.611], [6.46, 9.156, 21.825], [10.166, 7.985, 18.097], [2.798, 2.91, 17.519], [6.458, 3.909, 21.827], [1.215, 2.638, 19.508], [8.211, 3.583, 23.637], [8.21, 8.834, 23.638], [4.708, 5.024, 22.12], [4.878, 7.694, 19.47], [1.235, 0.059, 19.909], [9.982, 1.376, 19.506], [9.959, 9.157, 21.822], [1.217, 1.141, 23.585], [8.209, 10.272, 22.112], [1.384, 4.28, 18.043], [2.995, 1.493, 19.339], [8.318, 4.016, 18.055], [9.962, 1.183, 21.631], [4.711, 1.141, 23.584], [2.956, 3.91, 21.827], [8.129, 2.39, 19.194], [2.768, 0.296, 17.69], [4.71, 10.271, 22.113], [4.604, 0.149, 19.926], [1.207, 3.581, 23.645], [6.732, 7.573, 17.598], [6.444, 4.867, 18.08], [6.459, 6.433, 21.635], [2.959, 7.687, 23.217], [8.294, 5.09, 20.011], [2.959, 2.434, 23.212], [4.682, 3.966, 17.375], [9.96, 2.437, 23.213], [5.358, 5.106, 13.274], [1.175, 9.512, 17.989], [1.205, 8.834, 23.639], [1.209, 5.022, 22.12], [9.648, 6.627, 19.574], [4.195, 9.769, 15.361], [2.962, 1.187, 21.625], [8.279, 0.058, 20.057], [3.202, 6.542, 19.554], [4.705, 3.581, 23.641], [6.448, 6.474, 19.491], [7.448, 6.316, 16.258], [9.962, 3.906, 21.826], [8.202, 1.144, 23.582], [1.151, 5.519, 19.739], [1.215, 6.394, 23.589], [1.208, 10.273, 22.112], [9.943, 0.146, 17.969], [2.964, 6.437, 21.633], [2.958, 9.162, 21.83], [9.959, 6.433, 21.635], [8.211, 6.393, 23.59], [8.908, 5.907, 17.825], [6.429, 1.122, 19.491], [6.458, 1.184, 21.626], [4.71, 8.831, 23.638], [6.46, 7.685, 23.217], [6.624, 10.388, 17.983], [10.169, 3.293, 17.448], [9.96, 7.689, 23.214], [3.23, 5.349, 17.911], [8.083, 7.762, 19.835], [6.457, 2.436, 23.21], [8.211, 5.023, 22.118], [4.71, 6.39, 23.594], [2.444, 8.161, 18.693], [4.765, 5.248, 20.071], [4.755, 9.1, 17.585], [8.867, 10.228, 13.125], [6.762, 3.507, 14.013], [9.213, 7.279, 15.601], [8.439, 5.239, 13.14], [4.043, 1.583, 11.938], [8.442, 8.018, 13.12], [9.927, 3.352, 15.433], [8.266, 9.292, 18.48], [1.918, 10.28, 11.569], [3.15, 1.413, 15.483], [8.836, 2.179, 14.325], [0.772, 5.837, 16.767], [8.071, 4.265, 16.012], [1.06, 8.545, 16.159], [3.027, 0.405, 13.232], [4.959, 2.792, 15.781], [3.8, 0.208, 10.648]]}, "structure_after_r2SCAN": {"cell_angstrom": [10.5, 10.5, 29.0], "elements": "O Si O Si O O O O O O Si O Si O O O O Si O Si O O O Si O O Si O O O O Si Si Si O O Si O Si O O O O O O O Si Si Si O Si O Si Si O Si O O O O Si O Si Si O O O O O O Si O O Hf O O O O O O O Hf O O Hf O O Hf Hf Hf Hf O O O O O Hf O O O O O Hf O Hf Hf Hf O Hf O Hf Hf O O O Hf O Hf Hf O O O O Hf O O O O O O Hf O O Hf O O Hf O O Hf Hf O O O La O La O O Mg La Mg Mg Mg La O O O O O O O", "tags": "100011000101101101011011100110011111000111001110001001111000010000000100112112122211122211122211212112212121122112112112212212222112221121122211111111111111111111", "positions_angstrom": [[1.484, 3.69, 9.863], [8.499, 0.38, 6.578], [6.005, 5.307, 8.17], [9.253, 5.872, 7.113], [8.49, 2.169, 11.73], [6.887, 3.57, 10.104], [2.183, 1.842, 8.359], [8.112, 10.235, 8.021], [0.698, 2.908, 6.438], [5.931, 9.156, 9.577], [9.8, 2.844, 7.286], [0.238, 3.998, 12.451], [1.025, 2.127, 9.434], [5.594, 0.103, 7.552], [2.717, 3.173, 12.042], [1.563, 3.097, 14.543], [1.512, 9.627, 8.027], [4.558, 9.265, 10.445], [10.091, 1.973, 8.622], [9.53, 6.987, 9.939], [4.248, 4.061, 9.946], [7.318, 10.379, 5.566], [6.864, 1.008, 9.863], [2.77, 4.259, 10.673], [3.202, 8.389, 9.895], [7.854, 5.862, 6.281], [1.434, 7.113, 6.264], [2.062, 8.396, 12.294], [6.808, 7.362, 14.385], [1.994, 0.681, 5.998], [9.397, 4.352, 7.652], [1.474, 7.071, 11.529], [1.291, 2.901, 12.953], [9.814, 5.279, 12.182], [0.289, 6.576, 12.579], [4.87, 8.799, 11.989], [5.011, 2.874, 6.363], [5.503, 6.865, 6.063], [4.252, 7.87, 6.071], [8.588, 7.937, 10.79], [2.461, 5.785, 11.196], [1.052, 1.088, 10.581], [9.069, 6.907, 8.376], [4.816, 9.271, 5.355], [0.611, 7.511, 10.205], [4.112, 7.231, 14.408], [7.065, 2.162, 10.943], [2.5, 8.381, 8.419], [2.096, 2.129, 6.754], [8.59, 2.023, 6.556], [5.452, 6.371, 14.24], [5.71, 4.23, 5.782], [5.738, 3.947, 9.047], [0.444, 7.42, 16.219], [5.819, 5.529, 15.636], [9.31, 1.385, 12.971], [9.525, 5.468, 10.595], [1.685, 7.072, 7.883], [0.053, 6.23, 6.145], [9.991, 10.393, 6.272], [1.025, 9.971, 6.497], [5.921, 2.145, 12.101], [6.66, 10.376, 8.734], [6.28, 5.552, 6.569], [3.852, 8.416, 7.538], [5.303, 1.534, 5.481], [3.381, 3.003, 6.329], [5.571, 2.79, 7.908], [1.128, 8.597, 5.669], [0.453, 1.505, 12.896], [5.718, 0.02, 5.929], [2.946, 6.941, 5.578], [5.344, 2.598, 18.578], [3.69, 8.985, 13.562], [6.862, 9.293, 21.507], [10.559, 8.138, 17.769], [3.179, 3.056, 17.282], [6.859, 4.046, 21.508], [1.63, 2.77, 19.258], [8.612, 3.72, 23.319], [8.611, 8.972, 23.32], [5.109, 5.161, 21.802], [5.247, 7.84, 19.176], [1.6, 0.172, 19.59], [10.375, 1.54, 19.167], [10.36, 9.295, 21.504], [1.618, 1.278, 23.267], [8.61, 10.409, 21.794], [1.75, 4.424, 17.76], [3.397, 1.638, 19.05], [8.661, 4.169, 17.859], [10.363, 1.32, 21.312], [5.112, 1.278, 23.266], [3.358, 4.048, 21.509], [8.485, 2.53, 18.966], [3.148, 0.446, 17.402], [5.112, 10.408, 21.794], [5.006, 0.272, 19.616], [1.608, 3.718, 23.327], [7.116, 7.705, 17.321], [6.809, 5.035, 17.835], [6.861, 6.571, 21.317], [3.36, 7.824, 22.898], [8.7, 5.251, 19.721], [3.36, 2.571, 22.894], [5.047, 4.12, 17.146], [10.361, 2.574, 22.895], [5.526, 5.312, 13.066], [1.571, 9.66, 17.67], [1.606, 8.971, 23.321], [1.61, 5.159, 21.801], [10.041, 6.799, 19.259], [4.455, 9.947, 15.148], [3.363, 1.324, 21.306], [8.694, 0.183, 19.731], [3.577, 6.688, 19.244], [5.106, 3.718, 23.322], [6.831, 6.653, 19.189], [7.814, 6.409, 15.993], [10.364, 4.043, 21.508], [8.603, 1.281, 23.264], [1.539, 5.657, 19.441], [1.617, 6.531, 23.27], [1.609, 10.411, 21.793], [10.356, 0.318, 17.621], [3.365, 6.574, 21.314], [3.359, 9.299, 21.512], [10.36, 6.57, 21.317], [8.612, 6.53, 23.272], [9.265, 6.065, 17.549], [6.829, 1.247, 19.187], [6.859, 1.321, 21.308], [5.112, 8.968, 23.32], [6.861, 7.822, 22.899], [7.029, 10.543, 17.662], [10.504, 3.384, 17.307], [10.361, 7.826, 22.896], [3.589, 5.506, 17.604], [8.49, 7.924, 19.54], [6.858, 2.573, 22.892], [8.612, 5.16, 21.799], [5.111, 6.528, 23.276], [2.811, 8.298, 18.386], [5.14, 5.385, 19.747], [5.161, 9.254, 17.279], [8.902, 10.357, 13.032], [6.908, 3.641, 13.847], [9.554, 7.424, 15.332], [8.553, 5.367, 13.144], [4.099, 1.617, 11.76], [8.572, 8.173, 12.985], [10.13, 3.373, 15.296], [8.658, 9.438, 18.141], [2.026, 10.268, 11.402], [3.452, 1.581, 15.236], [8.914, 2.258, 14.276], [1.11, 5.957, 16.476], [8.389, 4.364, 15.838], [1.46, 8.654, 15.816], [3.085, 0.458, 13.079], [5.284, 2.919, 15.564], [3.883, 0.22, 10.495]]}, "run_times": ["melt and quench of 2 cells with the learned potential PET-MAD, 64 runs (162 atoms): 2,331 to 4,431 s each on 4 vCPUs (AMD EPYC, Intel Xeon).", "r²SCAN relaxation, 128 runs (162 atoms): 132 to 919 s each on 16 vCPUs (AMD EPYC, Intel Xeon).", "HSE06 single point, 4 runs (162 atoms): 407 to 680 s each on 16 vCPUs (AMD EPYC, Intel Xeon)."]}